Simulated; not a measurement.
{"material": "amorphous SiO₂/largely crystalline HfO₂ with an oxide layer of 75% Ta and 25% Pr", "family": "dipole layers between amorphous silica and largely crystalline hafnia", "design": {"dopant": "Pr", "codopant": "Ta", "share": 75}, "added_cations_1e14_per_cm2": {"Pr": 1.81, "Ta": 5.44}, "method": "Learned potentials made this structure. NEP89 quenched the two films, and PET-MAD relaxed them, and then, with every mass set to 25 u, melted the middle of the stack at 5000 K, held it at 3200 K for 4.5 ps, cooled it to 1400 K in 9 ps and then to 100 K, and relaxed it. r²SCAN in our DFT code at 500 eV (PAW, Γ point, dipole correction) then relaxed it for up to 12 steps, towards 0.12 eV/Å. Atoms tagged 0 stayed where the potentials put them, and those tagged 2 moved as one body. The undoped stacks' and crystalline oxides' values were calculated beforehand in our DFT code, with the same PAW files. A threshold shift is the vacuum step of a blank, which is the same stack with a layer of HfO₂, less this stack's. The learned potential is poor for open 4f shells, so it melted La in place of Pr, and only the DFT relaxation tells the two apart. There Pr is trivalent, with its 4f electrons held in the core, so their levels are left out of the gap.", "check_against_measurements": "This method missed its check: for six elements, differences between mean shifts were 0.32 V off, where 0.25 was allowed and predicting no change gives 0.44. That supports a large change's direction, and not its size. The other quantities are unchecked. No measured shift was compared for Pr.", "limits": "There is no silicon channel, gate metal or fixed charge, and the layer was put at the interface by hand. The potentials have no explicit long-range electrostatics. PET-MAD's energies favour large dipoles more than r²SCAN's do, so it probably exaggerates differences between layers. The slab's free faces can set its gap. The melt's height is fixed by an assumed volume for each oxide, which the added thickness mostly repeats.", "note": "This is one small glass. Its step scatters from glass to glass by 0.6 to 1.2 V, depending on the layer, so only the mean of many is a prediction. A state's shares are as our DFT code divides it among the atoms, and another division would give other shares.", "caution": "Some of these results are doubtful; see the notes after them.", "zero_of_the_shifts": "The blank only adds HfO₂ to HfO₂, which should shift nothing, yet its vacuum step lies 0.26 ± 0.05 V from that of the stack with no layer, for an unknown cause. So the zero of these shifts is unsure by about that much, and those from the blank were mostly more negative than the measured ones. This layer's mean shift is negative from the blank and positive from the stack with no layer, so the calculation doesn't show which way it moves a threshold.", "threshold_shift_of_all_cells_V": {"mean": -0.26, "standard_error": 0.074, "cells": 127, "mean_from_the_stack_with_no_layer": 0.009}, "r2SCAN": {"vacuum_step_hafnia_less_silica_eV": -1.117, "slab_gap_eV": 3.694, "highest_filled_state_shares": {"O": 0.95, "Si": 0.0, "Hf": 0.05, "Ta": 0.0, "Pr": 0.0}, "lowest_empty_state_shares": {"O": 0.34, "Si": 0.0, "Hf": 0.1, "Ta": 0.54, "Pr": 0.02}, "threshold_shift_V": -0.305, "largest_force_left_eV_per_angstrom": 0.08, "dopants": {"Pr": {"effective_coordination_number": 4.96, "oxygen_bond_angstrom": 2.407, "share_of_its_oxygens_on_Si": 0.64, "share_of_its_oxygens_on_Hf": 0.55}, "Ta": {"effective_coordination_number": 5.37, "oxygen_bond_angstrom": 1.968, "share_of_its_oxygens_on_Si": 0.19, "share_of_its_oxygens_on_Hf": 0.67}}, "Si_O_Si_bridges": 43, "oxygens_on_one_Si": 10, "O_O_bonds": 0}, "structure_from_the_learned_potentials": {"cell_angstrom": [10.5, 10.5, 30.0], "elements": "O O Si O O O O O O Si Si O Si Si Si O O O Si O O O Si O O O Si Si O O Si O O O Si O Si O O Si O O O O O Si O Si O Si Si O O Si Si Si O O O O O Si O O O O Si Si O O O O Hf Hf O Hf O O Hf O Hf O O Hf Hf O Hf O Hf O O O O O O Hf O O O O O Hf O Hf O O Hf Hf O O Hf O O O O O O O O O Hf O O O O Hf O O Hf Hf Hf O O Hf O Hf Hf O O O O O Hf O O Ta Pr O Ta O O O O Ta Ta Ta O O Ta O O O O Pr O O O O O O", "tags": "10000100011111010100010000011110100100011101110110011100100100010010101011121212111122212122221111112211112121212221212212112212111122222222112211111111111111111111111111", "positions_angstrom": [[7.879, 7.489, 11.556], [2.27, 1.735, 8.675], [4.449, 5.534, 6.477], [8.019, 7.15, 5.485], [8.524, 3.012, 6.709], [10.315, 2.088, 11.254], [5.318, 6.712, 5.736], [0.569, 9.319, 8.925], [6.514, 10.289, 7.975], [2.775, 0.747, 9.891], [4.667, 1.413, 12.263], [5.924, 8.668, 10.09], [0.203, 0.536, 11.667], [10.481, 9.252, 13.925], [6.81, 8.898, 8.792], [7.057, 2.378, 18.445], [5.598, 1.404, 6.112], [8.336, 9.018, 9.37], [6.651, 0.181, 6.377], [6.735, 7.722, 7.683], [9.37, 0.597, 8.128], [7.127, 9.453, 16.648], [8.494, 4.187, 7.822], [1.124, 5.967, 8.6], [9.398, 8.479, 7.176], [2.342, 7.92, 7.454], [1.857, 1.486, 7.087], [9.922, 3.445, 10.471], [3.887, 1.491, 10.805], [7.292, 8.56, 19.287], [8.386, 4.41, 12.88], [7.057, 4.287, 8.522], [6.557, 6.054, 17.227], [2.818, 5.676, 6.383], [5.484, 4.293, 8.867], [0.613, 0.113, 13.242], [4.62, 2.615, 6.61], [8.17, 0.663, 5.94], [8.886, 5.684, 7.406], [6.302, 7.891, 11.46], [0.885, 8.42, 14.997], [6.246, 1.254, 12.061], [1.88, 10.378, 6.855], [5.917, 8.832, 12.705], [8.598, 3.96, 11.318], [1.164, 5.809, 10.192], [4.791, 5.529, 8.073], [4.437, 9.125, 13.38], [3.985, 0.115, 12.967], [1.972, 9.331, 8.089], [1.638, 6.504, 7.134], [10.416, 6.711, 10.756], [0.767, 4.329, 10.696], [9.384, 7.077, 11.963], [9.27, 1.555, 6.805], [6.573, 7.714, 6.063], [5.338, 6.616, 11.427], [0.367, 1.914, 6.528], [4.869, 4.063, 5.878], [4.884, 4.397, 10.378], [4.868, 2.918, 8.211], [9.285, 6.987, 6.523], [3.149, 9.836, 9.081], [9.178, 5.823, 13.006], [9.59, 3.572, 8.85], [6.321, 9.27, 5.59], [4.157, 5.535, 11.308], [9.541, 9.507, 8.432], [1.566, 0.293, 10.868], [3.066, 2.214, 6.29], [2.682, 6.084, 10.764], [0.346, 6.641, 6.132], [2.032, 4.538, 17.217], [7.633, 4.483, 18.44], [5.578, 3.675, 15.991], [3.041, 0.759, 22.978], [3.347, 4.927, 15.6], [8.291, 9.851, 22.499], [4.826, 9.909, 20.313], [6.54, 7.446, 24.513], [8.479, 7.444, 20.559], [4.684, 8.023, 19.911], [10.063, 6.107, 20.856], [8.105, 1.418, 19.932], [10.041, 6.007, 22.989], [3.037, 4.632, 24.463], [8.294, 3.342, 24.086], [5.711, 4.356, 19.078], [4.792, 8.594, 24.083], [8.844, 0.353, 18.546], [1.292, 7.123, 22.697], [4.79, 1.877, 22.692], [4.791, 7.125, 22.695], [3.039, 9.883, 24.446], [9.066, 9.655, 14.587], [8.979, 10.302, 16.649], [1.07, 1.961, 15.471], [5.719, 1.131, 16.103], [1.624, 8.434, 19.059], [9.99, 8.738, 20.526], [10.039, 7.445, 24.512], [3.041, 6.006, 22.989], [6.495, 0.594, 20.812], [1.04, 9.992, 20.333], [1.398, 1.089, 18.979], [9.026, 3.345, 19.665], [6.54, 6.009, 22.986], [5.262, 2.435, 17.576], [10.045, 2.192, 24.506], [10.129, 1.106, 20.803], [8.291, 8.596, 24.084], [4.956, 0.376, 18.465], [8.296, 4.601, 22.506], [1.295, 1.876, 22.687], [1.286, 9.848, 22.499], [0.958, 6.252, 17.842], [6.543, 9.888, 24.455], [3.139, 10.482, 16.598], [4.796, 9.849, 22.5], [10.046, 4.635, 24.464], [1.263, 6.405, 19.887], [3.041, 2.189, 24.513], [6.654, 6.3, 20.882], [0.488, 2.99, 17.59], [4.786, 4.599, 22.507], [4.79, 3.342, 24.088], [3.749, 5.648, 18.099], [6.541, 4.635, 24.457], [1.052, 8.147, 17.052], [4.832, 6.023, 20.043], [0.448, 2.8, 19.634], [3.018, 0.095, 20.808], [8.29, 7.126, 22.695], [10.043, 0.757, 22.979], [6.541, 2.195, 24.509], [1.291, 8.592, 24.084], [6.541, 0.76, 22.981], [3.043, 7.443, 24.515], [10.04, 9.886, 24.454], [8.292, 1.876, 22.693], [8.91, 1.571, 15.744], [1.585, 4.391, 19.435], [1.294, 3.341, 24.085], [1.291, 4.597, 22.504], [9.173, 3.362, 13.86], [5.102, 4.275, 14.266], [8.048, 0.934, 13.237], [5.3, 6.192, 14.798], [9.922, 3.244, 15.696], [2.888, 7.438, 16.242], [10.316, 8.089, 12.796], [8.464, 6.345, 18.813], [3.317, 8.03, 13.106], [5.052, 9.971, 16.625], [7.458, 7.74, 17.647], [4.54, 6.466, 16.521], [9.326, 8.174, 17.1], [0.734, 4.689, 15.576], [1.793, 1.224, 17.006], [0.532, 10.185, 16.98], [3.16, 2.685, 17.45], [2.995, 6.113, 20.85], [3.81, 5.061, 12.825], [2.094, 6.444, 13.999], [5.29, 8.1, 17.353], [6.822, 4.356, 13.349], [4.535, 2.661, 13.358], [4.826, 9.183, 14.95], [8.65, 4.127, 16.732], [9.242, 10.379, 11.606]]}, "structure_after_r2SCAN": {"cell_angstrom": [10.5, 10.5, 30.0], "elements": "O O Si O O O O O O Si Si O Si Si Si O O O Si O O O Si O O O Si Si O O Si O O O Si O Si O O Si O O O O O Si O Si O Si Si O O Si Si Si O O O O O Si O O O O Si Si O O O O Hf Hf O Hf O O Hf O Hf O O Hf Hf O Hf O Hf O O O O O O Hf O O O O O Hf O Hf O O Hf Hf O O Hf O O O O O O O O O Hf O O O O Hf O O Hf Hf Hf O O Hf O Hf Hf O O O O O Hf O O Ta Pr O Ta O O O O Ta Ta Ta O O Ta O O O O Pr O O O O O O", "tags": "10000100011111010100010000011110100100011101110110011100100100010010101011121212111122212122221111112211112121212221212212112212111122222222112211111111111111111111111111", "positions_angstrom": [[7.843, 7.461, 11.459], [2.27, 1.735, 8.675], [4.449, 5.534, 6.477], [8.019, 7.15, 5.485], [8.524, 3.012, 6.709], [10.243, 2.114, 11.307], [5.318, 6.712, 5.736], [0.569, 9.319, 8.925], [6.514, 10.289, 7.975], [2.822, 0.76, 9.871], [4.713, 1.407, 12.229], [5.888, 8.688, 10.059], [0.228, 0.554, 11.612], [10.455, 9.254, 13.78], [6.81, 8.898, 8.792], [7.102, 2.301, 18.388], [5.598, 1.404, 6.112], [8.333, 9.013, 9.362], [6.651, 0.181, 6.377], [6.735, 7.722, 7.683], [9.37, 0.597, 8.128], [7.156, 9.428, 16.54], [8.494, 4.187, 7.822], [1.124, 5.967, 8.6], [9.398, 8.479, 7.176], [2.342, 7.92, 7.454], [1.857, 1.486, 7.087], [9.906, 3.462, 10.474], [3.961, 1.486, 10.755], [7.382, 8.465, 19.202], [8.346, 4.474, 12.863], [7.057, 4.287, 8.522], [6.436, 6.026, 17.383], [2.818, 5.676, 6.383], [5.484, 4.293, 8.867], [0.616, 0.135, 13.182], [4.62, 2.615, 6.61], [8.17, 0.663, 5.94], [8.886, 5.684, 7.406], [6.272, 7.878, 11.405], [0.846, 8.404, 14.84], [6.291, 1.257, 12.069], [1.88, 10.378, 6.855], [5.892, 8.796, 12.652], [8.596, 4.021, 11.303], [1.15, 5.783, 10.178], [4.791, 5.529, 8.073], [4.405, 9.106, 13.287], [3.997, 0.117, 12.909], [1.972, 9.331, 8.089], [1.638, 6.504, 7.134], [10.355, 6.631, 10.698], [0.79, 4.29, 10.679], [9.343, 7.078, 11.889], [9.27, 1.555, 6.805], [6.573, 7.714, 6.063], [5.323, 6.601, 11.336], [0.367, 1.914, 6.528], [4.869, 4.063, 5.878], [4.854, 4.374, 10.364], [4.868, 2.918, 8.211], [9.285, 6.987, 6.523], [3.149, 9.836, 9.081], [9.13, 5.89, 13.002], [9.59, 3.572, 8.85], [6.321, 9.27, 5.59], [4.136, 5.534, 11.269], [9.541, 9.507, 8.432], [1.598, 0.371, 10.84], [3.066, 2.214, 6.29], [2.652, 6.081, 10.755], [0.346, 6.641, 6.132], [2.026, 4.559, 17.108], [7.596, 4.424, 18.53], [5.572, 3.642, 15.908], [3.104, 0.384, 22.698], [3.366, 4.934, 15.428], [8.354, 9.476, 22.219], [4.924, 9.721, 20.05], [6.603, 7.07, 24.233], [8.602, 7.244, 20.344], [4.828, 7.828, 19.722], [10.075, 5.783, 20.616], [8.177, 1.294, 19.784], [10.104, 5.631, 22.709], [3.1, 4.257, 24.183], [8.357, 2.967, 23.806], [5.558, 4.086, 18.84], [4.855, 8.218, 23.803], [8.881, 0.231, 18.39], [1.355, 6.748, 22.417], [4.853, 1.502, 22.412], [4.854, 6.75, 22.415], [3.102, 9.508, 24.166], [9.033, 9.675, 14.417], [9.005, 10.283, 16.481], [1.082, 2.07, 15.348], [5.842, 1.137, 15.976], [1.863, 8.498, 18.753], [10.353, 8.257, 20.196], [10.102, 7.07, 24.232], [3.104, 5.631, 22.709], [6.573, 0.344, 20.585], [1.188, 9.907, 20.043], [1.502, 1.12, 18.85], [9.089, 3.219, 19.602], [6.603, 5.634, 22.706], [5.263, 2.443, 17.518], [10.108, 1.817, 24.226], [10.168, 0.817, 20.589], [8.354, 8.221, 23.804], [4.958, 0.323, 18.308], [8.359, 4.226, 22.226], [1.358, 1.501, 22.407], [1.35, 9.473, 22.219], [0.964, 6.292, 17.744], [6.606, 9.513, 24.175], [3.214, 10.623, 16.363], [4.859, 9.474, 22.22], [10.109, 4.26, 24.184], [1.249, 6.485, 19.751], [3.104, 1.814, 24.233], [6.806, 5.832, 20.486], [0.476, 2.98, 17.502], [4.85, 4.224, 22.227], [4.853, 2.967, 23.808], [3.728, 5.654, 17.936], [6.604, 4.26, 24.177], [1.04, 8.144, 16.879], [4.831, 5.857, 19.767], [0.531, 2.805, 19.554], [3.103, -0.1, 20.578], [8.353, 6.75, 22.415], [10.106, 0.382, 22.7], [6.604, 1.82, 24.229], [1.354, 8.217, 23.804], [6.604, 0.384, 22.701], [3.106, 7.068, 24.235], [10.103, 9.511, 24.174], [8.355, 1.501, 22.413], [8.95, 1.58, 15.622], [1.608, 4.392, 19.245], [1.357, 2.966, 23.805], [1.354, 4.222, 22.224], [9.137, 3.435, 13.843], [5.055, 4.268, 14.222], [8.198, 1.077, 13.133], [5.415, 6.194, 14.772], [9.891, 3.296, 15.7], [2.841, 7.401, 16.064], [10.312, 8.112, 12.636], [8.584, 6.31, 18.56], [3.28, 8.037, 12.97], [5.12, 10.021, 16.448], [7.473, 7.705, 17.53], [4.552, 6.532, 16.399], [9.34, 8.165, 16.92], [0.686, 4.753, 15.502], [1.826, 1.264, 16.837], [0.572, 10.206, 16.824], [3.166, 2.737, 17.319], [3.024, 5.991, 20.613], [3.794, 5.086, 12.786], [2.066, 6.428, 13.911], [5.312, 8.135, 17.209], [6.782, 4.388, 13.276], [4.523, 2.663, 13.298], [4.795, 9.104, 14.857], [8.615, 4.11, 16.79], [9.297, 10.362, 11.488]]}, "notes_on_the_results": {"known_limit": "Where our DFT code holds a lanthanide's 4f shell in the core, it uses pslibrary's PAW files with an added f projector. That projector was set by agreement with VASP, so a repeat in VASP isn't wholly independent. "}, "run_times": ["melt and quench of 2 cells with the learned potential PET-MAD, 64 runs (170 atoms): 3,091 to 5,997 s each on 4 vCPUs (AMD EPYC, Intel Xeon).", "r²SCAN relaxation in our DFT code, 128 runs (170 atoms): 136 to 836 s each on 16 vCPUs (AMD EPYC, Intel Xeon).", "HSE06 single point in our DFT code, 4 runs (170 atoms): 491 to 578 s each on 16 vCPUs (AMD EPYC)."]}